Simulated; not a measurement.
{"formula": "Na2CdSnS4", "space_group": "I-4", "property": "a U for most anions' p and metals' d shells, and the gap", "method": {"name": "ACBN0, starting from the crystal as relaxed in r²SCAN+rVV10", "program": "Octopus 16.4; Quantum ESPRESSO 7.5", "run_in": "PBEsol+U by ACBN0", "as_run": ["Octopus calculated a U, less its J, for each shell below, from its own orbitals and occupations by ACBN0, self-consistently in PBEsol, without spin or spin–orbit coupling and with no atom moved."], "by_quantity": ["band gap: PBEsol with ACBN0's U's"], "in_general": "ACBN0 gives most anions' p shells and most metals' filled or filling d shells a U, from their Hartree–Fock energy, self-consistently in PBEsol without spin–orbit coupling. Its orbitals aren't orthogonalised, which can change gaps by 1 eV. A magnet starts from its ground state's order, and its orbitals' states aren't searched. On 67 crystals, four magnetic, our tests missed measured gaps by 0.5 eV on average, and by up to 2.4. Octopus calculates the U's and the bands, and Quantum ESPRESSO checks the gap with the same U's. Our own scripts read the gaps from them."}, "notes": ["Octopus calculated a U, less its J, for each shell below, from its own orbitals and occupations by ACBN0, self-consistently in PBEsol, without spin or spin–orbit coupling and with no atom moved.", "Hubbard U: Cd 4d 6.57, Sn 4d 17.13 and S 3p 4.95 eV. No other shell gets one. A state counts towards a U by its share on that shell, so the U is smaller, often by half, where the shell's band mixes with another.", "The band edges were sought on the k-mesh, and at the ground state's own edges and nearest valleys."], "structure": {"cell": {"a": 6.538, "c": 9.685}, "sites": [["Na", "2a", 0, 0, 0], ["Na", "2c", 0, 0.5, 0.25], ["Cd", "2b", 0, 0, 0.5], ["Sn", "2d", 0, 0.5, 0.75], ["S", "8g", 0.2122, 0.2657, 0.6243]], "relaxed_in": "r²SCAN+rVV10", "starting_structure": "a calculated one from the Materials Project"}, "values": {"band_gap_by_ACBN0_in_eV": 3.14, "mean_U_of_the_most_electronegative_anion's_p_shell_by_ACBN0_in_eV": 5.0}, "notes_on_the_results": {"notes": ["Band gap: those U's give 3.14 eV (Quantum ESPRESSO, which checks it, gives 3.15 eV). It is direct. In plain PBEsol, on the same structure, the gap is 1.85 eV."]}, "run_times": {"this_calculation": ["Octopus, PBEsol ACBN0 self-consistent DFT+U ground state with a second run without U (8 atoms, 2×2×2 k-mesh, 40×40×40 real-space grid): 5.6 min on 16 vCPUs (Intel Xeon)."]}}